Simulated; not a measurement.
{"series": "Core levels of the products of the adsorption of the compounds MF3 on Si(100)-(2×1), with one NH₂ and one H on each dimer, and every NH₂ on the same side of the row", "what_changes": "the central atom M", "about": "These values are gathered from the members' own records, and the series may have further members that aren't given here. A pair of members is compared in the methods that have both. The methods disagree on it if two put it in opposite orders, each by more than any stated margin, and it's otherwise too close to tell if one is within that margin. Signs are counted likewise. A percentage is null where the mean size is within the margin. Agreement between methods doesn't show that they're right.", "quantities": [{"quantity": "F 1s binding energy from the clean face's vacuum level, in eV", "methods_and_checks": ["Plane-wave PAW DFT in VASP 6.6.1, as the difference of total energies with and without a core hole, corrected on a surface for the hole's periodic images. Each functional takes the same structure, which r²SCAN+rVV10 in our DFT code relaxed, mostly from a learned potential's proposal. Each element's binding energies are tied to one measured line, so the functionals' agreement on their size shows little, and it's their changes between members that test them. The runs have a frozen core, and on our test molecules r²SCAN's 2p shifts of Al, Si, P and S were on average 6 to 7% larger than all-electron PySCF's, by up to 0.6 eV, and some metals' were off by as large a share or more. A small shift whose initial- and final-state parts nearly cancel can be off by a larger one. A member with unlike atoms of an element gives the sort that its note names. Unless the quantity names an element, that atom can be of another element from one member to the next, as the one that binds comes first. Outside metals each face has its own zero, its vacuum level, so a change of binding energy between faces includes that of their potentials, and spectra wouldn't show it as it stands. Members can differ in their site and coverage, and their own records have the known errors."], "members": [{"member": "NF3", "note": "1s of F, bonded to Si of the surface", "r²SCAN": 690.3, "HSE06": 690.19, "PBEsol": 690.24}, {"member": "ClF3", "note": "1s of F, bonded to Si of the surface", "r²SCAN": 689.35, "HSE06": 689.25, "PBEsol": 689.26}], "agreement": {"margin": 0.1, "all methods": {"on_each_member's_sign": {"agree": 2, "disagree": 0}, "on_each_pair's_order": {"agree": 1, "disagree": 0}}, "HSE06 against r²SCAN": {"on_each_member's_sign": {"agree": 2, "disagree": 0}, "on_each_pair's_order": {"agree": 1, "disagree": 0}, "mean_difference": -0.105, "mean_absolute_difference_as_percent_of_the_mean_size": 0.0, "mean_absolute_difference_in_changes_between_members_as_percent_of_their_mean_size": 1.1}, "PBEsol against r²SCAN": {"on_each_member's_sign": {"agree": 2, "disagree": 0}, "on_each_pair's_order": {"agree": 1, "disagree": 0}, "mean_difference": -0.075, "mean_absolute_difference_as_percent_of_the_mean_size": 0.0, "mean_absolute_difference_in_changes_between_members_as_percent_of_their_mean_size": 3.2}}}, {"quantity": "shift of the named atom's line from the free molecule's, in eV", "methods_and_checks": ["Plane-wave PAW DFT in VASP 6.6.1, as the difference of total energies with and without a core hole, corrected on a surface for the hole's periodic images. Each functional takes the same structure, which r²SCAN+rVV10 in our DFT code relaxed, mostly from a learned potential's proposal. Each element's binding energies are tied to one measured line, so the functionals' agreement on their size shows little, and it's their changes between members that test them. The runs have a frozen core, and on our test molecules r²SCAN's 2p shifts of Al, Si, P and S were on average 6 to 7% larger than all-electron PySCF's, by up to 0.6 eV, and some metals' were off by as large a share or more. A small shift whose initial- and final-state parts nearly cancel can be off by a larger one. A member with unlike atoms of an element gives the sort that its note names. Unless the quantity names an element, that atom can be of another element from one member to the next, as the one that binds comes first. Outside metals each face has its own zero, its vacuum level, so a change of binding energy between faces includes that of their potentials, and spectra wouldn't show it as it stands. Members can differ in their site and coverage, and their own records have the known errors."], "members": [{"member": "NF3", "note": "1s of F, bonded to Si of the surface; counted from free NF3's F bonded to N", "r²SCAN": -4.5, "HSE06": -4.66, "PBEsol": -4.53}, {"member": "ClF3", "note": "2p3/2 of Cl, bonded to Si of the surface; counted from free ClF3's Cl bonded to 3 F", "r²SCAN": -8.66, "HSE06": -9.01, "PBEsol": -8.5}], "agreement": {"margin": 0.1, "all methods": {"on_each_member's_sign": {"agree": 2, "disagree": 0}, "on_each_pair's_order": {"agree": 1, "disagree": 0}}, "HSE06 against r²SCAN": {"on_each_member's_sign": {"agree": 2, "disagree": 0}, "on_each_pair's_order": {"agree": 1, "disagree": 0}, "mean_difference": -0.255, "mean_absolute_difference_as_percent_of_the_mean_size": 3.9, "mean_absolute_difference_in_changes_between_members_as_percent_of_their_mean_size": 4.6}, "PBEsol against r²SCAN": {"on_each_member's_sign": {"agree": 2, "disagree": 0}, "on_each_pair's_order": {"agree": 1, "disagree": 0}, "mean_difference": 0.065, "mean_absolute_difference_as_percent_of_the_mean_size": 1.4, "mean_absolute_difference_in_changes_between_members_as_percent_of_their_mean_size": 4.6}}}, {"quantity": "shift from the substrate's own line, of a surface atom that the species has changed, in eV", "methods_and_checks": ["Plane-wave PAW DFT in VASP 6.6.1, as the difference of total energies with and without a core hole, corrected on a surface for the hole's periodic images. Each functional takes the same structure, which r²SCAN+rVV10 in our DFT code relaxed, mostly from a learned potential's proposal. Each element's binding energies are tied to one measured line, so the functionals' agreement on their size shows little, and it's their changes between members that test them. The runs have a frozen core, and on our test molecules r²SCAN's 2p shifts of Al, Si, P and S were on average 6 to 7% larger than all-electron PySCF's, by up to 0.6 eV, and some metals' were off by as large a share or more. A small shift whose initial- and final-state parts nearly cancel can be off by a larger one. A member with unlike atoms of an element gives the sort that its note names. Unless the quantity names an element, that atom can be of another element from one member to the next, as the one that binds comes first. Outside metals each face has its own zero, its vacuum level, so a change of binding energy between faces includes that of their potentials, and spectra wouldn't show it as it stands. Members can differ in their site and coverage, and their own records have the known errors."], "members": [{"member": "NF3", "note": "2p3/2 of surface Si bonded to N and Si, and to F and N of the species", "r²SCAN": 2.54, "HSE06": 2.48, "PBEsol": 2.28}, {"member": "ClF3", "note": "2p3/2 of surface Si bonded to N and Si, and to F and Cl of the species", "r²SCAN": 3.11, "HSE06": 3.08, "PBEsol": 2.82}], "agreement": {"margin": 0.1, "all methods": {"on_each_member's_sign": {"agree": 2, "disagree": 0}, "on_each_pair's_order": {"agree": 1, "disagree": 0}}, "HSE06 against r²SCAN": {"on_each_member's_sign": {"agree": 2, "disagree": 0}, "on_each_pair's_order": {"agree": 1, "disagree": 0}, "mean_difference": -0.045, "mean_absolute_difference_as_percent_of_the_mean_size": 1.6, "mean_absolute_difference_in_changes_between_members_as_percent_of_their_mean_size": 5.3}, "PBEsol against r²SCAN": {"on_each_member's_sign": {"agree": 2, "disagree": 0}, "on_each_pair's_order": {"agree": 1, "disagree": 0}, "mean_difference": -0.275, "mean_absolute_difference_as_percent_of_the_mean_size": 9.7, "mean_absolute_difference_in_changes_between_members_as_percent_of_their_mean_size": 5.3}}}]}